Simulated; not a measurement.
{"formula": "BaSe2", "space_group": "C2/c", "property": "shifts of the vibrations at Γ with pressure", "method": {"name": "harmonic modes at Γ, from force constants by displacements in r²SCAN+rVV10, in cells with 2% less and more volume, with the shape and atoms relaxed", "program": "The DFT code, with our own scripts for the modes and their slopes", "known_error": "In our tests on 14 insulators without moments, half of 62 measured slopes, all under 10 cm⁻¹ per GPa, were met within 0.4, and nine in ten within 1.1."}, "notes": ["A Grüneisen parameter is −d ln ν/d ln V, and a slope is that times the frequency over the bulk modulus, both at zero pressure and 0 K.", "In our tests, two codes' Grüneisen parameters differed by up to 0.15 for lines above 170 cm⁻¹, and mostly by up to 0.4 for those from 90 to 150, and none under 90 was compared. For a line near 90 cm⁻¹ that pressure softens fast, they were −5.9 and −4.4.", "Polar modes are taken at their transverse frequencies.", "The cell's angles change too, so the axes' changes needn't add up to the volume's."], "caution": "The crystal's structure or ground state is in some doubt; see the notes after the results.", "values": {"highest_mode_slope_cm-1_per_GPa": -1.8, "highest_mode_gruneisen_parameter": -0.26, "least_gruneisen_parameter_of_modes_from_50_cm-1": -0.26, "modes": [{"frequency_cm-1": 54, "symmetry": "Au", "allowed_in": "infrared", "gruneisen_parameter": 1.4, "slope_cm-1_per_GPa": 2.3, "kinetic_energy_and_motion": "Se 88%; shifts Se₂ groups"}, {"frequency_cm-1": 62, "symmetry": "Bg", "allowed_in": "Raman", "gruneisen_parameter": 1.1, "slope_cm-1_per_GPa": 1.9, "kinetic_energy_and_motion": "Ba 70%, Se 30%"}, {"frequency_cm-1": 69, "symmetry": "Bu", "allowed_in": "infrared", "gruneisen_parameter": 1.5, "slope_cm-1_per_GPa": 3.0, "kinetic_energy_and_motion": "Se 89%; shifts Se₂ groups"}, {"frequency_cm-1": 79, "symmetry": "Ag", "allowed_in": "Raman", "gruneisen_parameter": 1.8, "slope_cm-1_per_GPa": 4.1, "kinetic_energy_and_motion": "Ba 99%"}, {"frequency_cm-1": 105, "symmetry": "Ag", "allowed_in": "Raman", "gruneisen_parameter": 1.6, "slope_cm-1_per_GPa": 4.9, "kinetic_energy_and_motion": "Se 100%; turns Se₂ groups"}, {"frequency_cm-1": 106, "symmetry": "Au", "allowed_in": "infrared", "gruneisen_parameter": 1.4, "slope_cm-1_per_GPa": 4.3, "kinetic_energy_and_motion": "Se 99%; shifts Se₂ groups"}, {"frequency_cm-1": 107, "symmetry": "Bg", "allowed_in": "Raman", "gruneisen_parameter": 1.7, "slope_cm-1_per_GPa": 5.4, "kinetic_energy_and_motion": "Se 88%; turns Se₂ groups"}, {"frequency_cm-1": 112, "symmetry": "Bu", "allowed_in": "infrared", "gruneisen_parameter": 2.4, "slope_cm-1_per_GPa": 7.7, "kinetic_energy_and_motion": "Se 53%, Ba 47%"}, {"frequency_cm-1": 120, "symmetry": "Au", "allowed_in": "infrared", "gruneisen_parameter": 2.1, "slope_cm-1_per_GPa": 7.3, "kinetic_energy_and_motion": "Se 60%, Ba 40%; shifts Se₂ groups"}, {"frequency_cm-1": 121, "symmetry": "Bu", "allowed_in": "infrared", "gruneisen_parameter": 2.1, "slope_cm-1_per_GPa": 7.5, "kinetic_energy_and_motion": "Se 51%, Ba 49%"}, {"frequency_cm-1": 123, "symmetry": "Bg", "allowed_in": "Raman", "gruneisen_parameter": 2.4, "slope_cm-1_per_GPa": 8.4, "kinetic_energy_and_motion": "Se 68%, Ba 32%; turns Se₂ groups"}, {"frequency_cm-1": 124, "symmetry": "Ag", "allowed_in": "Raman", "gruneisen_parameter": 1.9, "slope_cm-1_per_GPa": 6.9, "kinetic_energy_and_motion": "Se 99%; turns Se₂ groups"}, {"frequency_cm-1": 128, "symmetry": "Bg", "allowed_in": "Raman", "gruneisen_parameter": 1.2, "slope_cm-1_per_GPa": 4.7, "kinetic_energy_and_motion": "Ba 86%"}, {"frequency_cm-1": 233, "symmetry": "Bg", "allowed_in": "Raman", "gruneisen_parameter": -0.26, "slope_cm-1_per_GPa": -1.8, "kinetic_energy_and_motion": "Se 99%; stretches Se–Se"}, {"frequency_cm-1": 234, "symmetry": "Ag", "allowed_in": "Raman", "gruneisen_parameter": -0.26, "slope_cm-1_per_GPa": -1.8, "kinetic_energy_and_motion": "Se 100%; stretches Se–Se"}], "bulk_modulus_GPa": 34, "percent_change_of_axes_for_1_percent_of_volume": {"a": 0.25, "b": 0.47, "c": 0.39}}, "structure": {"cell": {"a": 9.775, "b": 4.915, "c": 9.314, "beta": 117.87}, "sites": [["Ba", "4e", 0, 0.1279, 0.25], ["Se", "8f", 0.1567, 0.3711, 0.0271]], "relaxed_in": "r²SCAN+rVV10", "starting_structure": "a measured one from the Crystallography Open Database"}, "ground_state": {"method": "r²SCAN+rVV10", "program": "dft", "energy_above_hull_meV_per_atom": 11, "magnetic_order": "none"}, "notes_on_the_results": {"notes": ["A separate calculation of its harmonic spectrum, by frozen waves, found no imaginary mode at its own wavevectors.", "The remaining notes are on the crystal's structure and ground state.", "At its size, the gap in r²SCAN+rVV10 is typically 20 to 40% too narrow, by our tests, and can be under half the real one."]}, "run_times": {"this_property": ["r²SCAN+rVV10 relaxation in a fixed cell, 7 runs (6 atoms, 240 k-points): from 6 s (1 step) to 15 s (4 steps) on 16 vCPUs (AMD EPYC), summing to 77 s.", "r²SCAN+rVV10 finite-difference Γ-point phonons with their ground state, 4 runs (6 atoms): from 31 s (120 k-points) to 2.3 min (480 k-points) on 16 vCPUs (AMD EPYC), summing to 5.7 min.", "Together these used 1.9 vCPU-hours."]}}